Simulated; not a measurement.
{"formula": "K2CdSb(SH)S3", "space_group": "P-1", "property": "spin–orbit splittings at the band edges", "method": {"name": "r²SCAN with spin–orbit coupling", "program": "dft", "known_error": "In our tests on 11 semiconductors with no atom heavier than tellurium, r²SCAN's split-off energies were typically 5% under the measured ones (in Carrier and Wei, arXiv:cond-mat/0403409), while its gaps are usually too narrow, and its spin splittings have had only one test against measurement (Sakano et al., arXiv:1205.3005)."}, "notes": ["The bands, and so the gap, were made self-consistent with spin–orbit coupling, with no atom moved.", "The crystal has an inversion, which with time reversal keeps every level twofold, so no band's spins are split.", "Coordinates of k are in the reciprocal axes of the conventional cell.", "The remaining notes are on the crystal's structure and ground state.", "The gap in r²SCAN+rVV10 is typically 20 to 30% too narrow, by our tests."], "structure": {"cell": {"a": 7.195, "b": 7.477, "c": 8.756, "alpha": 77.16, "beta": 88.62, "gamma": 87.39}, "sites": [["K", "2i", 0.203, 0.1533, 0.0564], ["K", "2i", 0.2613, 0.8798, 0.5741], ["Cd", "2i", 0.2591, 0.6157, 0.2042], ["Sb", "2i", 0.2605, 0.3786, 0.6146], ["H", "2i", 0.3842, 0.6365, 0.8766], ["S", "2i", 0.0012, 0.1841, 0.7065], ["S", "2i", 0.2064, 0.602, 0.9217], ["S", "2i", 0.3133, 0.2923, 0.362], ["S", "2i", 0.4892, 0.1658, 0.7631]], "relaxed_in": "r²SCAN+rVV10", "starting_structure": "a calculated one from the Open Quantum Materials Database"}, "values": {"r²SCAN_gap_without_the_coupling_eV": 3.09, "r²SCAN_gap_with_the_coupling_eV": 3.06, "valence_top_at": "near k = (0.01, 0.21, 0.31)", "conduction_bottom_at": "zone-boundary point k = (0, 0.5, 0)", "valence_spin_splitting_meV": 0, "valence_spin_splitting_coefficient_α_eV_Å": 0, "conduction_spin_splitting_meV": 0, "conduction_spin_splitting_coefficient_α_eV_Å": 0}, "ground_state": {"method": "r²SCAN+rVV10", "program": "dft", "energy_above_hull_meV_per_atom": 0, "magnetic_order": "none"}, "notes_on_the_results": {"notes": ["Without the coupling, neither edge is a threefold level that lies clear of the other bands, so no split-off energy is given."]}, "run_times": {"this_property": ["r²SCAN single point (18 atoms, 24 k-points): 17 s on 4 vCPUs (AMD EPYC).", "r²SCAN single point (18 atoms, 90 k-points): 15 s on 16 vCPUs (AMD EPYC).", "r²SCAN single point with band energies, 2 runs (18 atoms, 24 k-points): 15 s (bands at 61 k-points) and 18 s (bands at 107 k-points) on 16 vCPUs (AMD EPYC).", "r²SCAN+SOC single point with band energies (18 atoms, 24 k-points, with a search for the band edges over many further k-points): 28 s on 16 vCPUs (AMD EPYC).", "Together these used 21 vCPU-minutes."]}}